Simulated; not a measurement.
{"formula": "Ti2CrSi6", "space_group": "C222", "property": "Bader charges", "method": {"name": "r²SCAN, with Bader's analysis of the density", "program": "our DFT code", "known_error": "In our tests on over 100 crystals, our DFT code's and VASP's mean charges of an element differed by 0.01 e in the median, and by about 0.3 e at most, in perchlorates, where our DFT code's match a calculation with all the electrons."}, "notes": ["A Bader charge is not an oxidation state: in a salt it's usually smaller, and in an alloy it also counts how the atoms share the space.", "Our own script averages the atoms' charges, and gives any maximum of the density on a bond between two like atoms of a non-metal or metalloid to those atoms.", "Electrons between the atoms, as in an electride, count as an atom's unless the density has a maximum there.", "The remaining notes are on the crystal's structure and ground state.", "r²SCAN puts the magnetic metals Cr, Fe and Co too low in energy beside many of their compounds, so one that has been made can seem unstable, most of all where that element is among its competing phases."], "structure": {"cell": {"a": 4.596, "b": 8.043, "c": 6.407}, "sites": [["Ti", "4k", 0.25, 0.25, 0.6645], ["Cr", "2a", 0, 0, 0], ["Si", "4g", 0, 0.3338, 0], ["Si", "8l", 0.2416, 0.4221, 0.3269]], "relaxed_in": "r²SCAN", "starting_structure": "a calculated one from the Materials Project"}, "values": {"mean_charges_e": {"Ti": 1.23, "Cr": 0.51, "Si": -0.49}, "mean_basin_volumes_Å3": {"Ti": 9.4, "Cr": 10.8, "Si": 14.8}}, "ground_state": {"method": "r²SCAN", "program": "our DFT code", "energy_above_hull_meV_per_atom": 62, "magnetic_order": "none"}, "run_times": {"this_property": ["Our DFT code, r²SCAN single point with Bader charges (9 atoms, 768 k-points): 45 s on 4 vCPUs (AMD EPYC)."]}}